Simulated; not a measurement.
{"material": "amorphous SiO₂/largely crystalline HfO₂ with an oxide layer of 50% La and 50% Li", "family": "dipole layers between amorphous silica and largely crystalline hafnia", "design": {"dopant": "La", "codopant": "Li", "share": 50}, "added_cations_1e14_per_cm2": {"La": 3.63, "Li": 3.63}, "method": "Learned potentials made this structure. NEP89 quenched the two films, and PET-MAD relaxed them, and then, with every mass set to 25 u, melted the middle of the stack at 5000 K, held it at 3200 K for 4.5 ps, cooled it to 1400 K in 9 ps and then to 100 K, and relaxed it. r²SCAN at 500 eV (PAW, Γ point, dipole correction) then relaxed it for up to 12 steps, towards 0.12 eV/Å. Atoms tagged 0 stayed where the potentials put them, and those tagged 2 moved as one body. The undoped stacks' and crystalline oxides' values were calculated beforehand in the DFT code, with the same PAW files. A threshold shift is the vacuum step of a blank, which is the same stack with a layer of HfO₂, less this stack's.", "check_against_measurements": "This method missed its check: for six elements, differences between mean shifts were 0.32 V off, where 0.25 was allowed and predicting no change gives 0.44. That supports a large change's direction, and not its size. The other quantities are unchecked. No measured shift was compared for Li.", "limits": "There is no silicon channel, gate metal or fixed charge, and the layer was put at the interface by hand. The potentials have no explicit long-range electrostatics. PET-MAD's energies favour large dipoles more than r²SCAN's do, so it probably exaggerates differences between layers. The slab's free faces can set its gap. The melt's height is fixed by an assumed volume for each oxide, which the added thickness mostly repeats.", "note": "This is one small glass. Its step scatters from glass to glass by 0.6 to 1.2 V, depending on the layer, so only the mean of many is a prediction. A state's shares are as the DFT code divides it among the atoms, and another division would give other shares.", "zero_of_the_shifts": "The blank only adds HfO₂ to HfO₂, which should shift nothing, yet its vacuum step lies 0.26 ± 0.05 V from that of the stack with no layer, for an unknown cause. So the zero of these shifts is unsure by about that much, and those from the blank were mostly more negative than the measured ones.", "threshold_shift_of_all_cells_V": {"mean": -0.989, "standard_error": 0.079, "cells": 128, "mean_from_the_stack_with_no_layer": -0.724}, "r2SCAN": {"vacuum_step_hafnia_less_silica_eV": -0.529, "slab_gap_eV": 4.197, "highest_filled_state_shares": {"O": 0.94, "Si": 0.0, "Hf": 0.02, "La": 0.04, "Li": 0.0}, "lowest_empty_state_shares": {"O": 0.4, "Si": 0.0, "Hf": 0.59, "La": 0.0, "Li": 0.0}, "threshold_shift_V": -0.822, "largest_force_left_eV_per_angstrom": 0.44, "dopants": {"La": {"effective_coordination_number": 4.96, "oxygen_bond_angstrom": 2.411, "share_of_its_oxygens_on_Si": 0.35, "share_of_its_oxygens_on_Hf": 0.65}, "Li": {"effective_coordination_number": 3.1, "oxygen_bond_angstrom": 1.926, "share_of_its_oxygens_on_Si": 0.54, "share_of_its_oxygens_on_Hf": 0.46}}, "Si_O_Si_bridges": 45, "oxygens_on_one_Si": 6, "O_O_bonds": 0}, "structure_from_the_learned_potentials": {"cell_angstrom": [10.5, 10.5, 28.0], "elements": "O O O O Si O O Si O Si O Si O O O O O Si Si O O Si Si Si O Si O O O Si O O O Si Si O O O Si O Si O O Si O Si O O Si O O O O O Si O O O O O O Si O Si Si O O O Si O O Si O O Hf O O O O O Hf O Hf Hf O O O Hf Hf O Hf Hf O O Hf Hf O O O O O O O O O Hf O O Hf Hf O O O O O O O Hf O O O Hf Hf Hf O Hf Hf O O O Hf O O O Hf O O O Hf O Hf O Hf O La Li Li O La O O Li La O Li La O O O O", "tags": "1110101011001110101010100111111101010000011100000000000110011100111100011122121222121121222221111111221212212122121121211121112222122112211121221111111111111111", "positions_angstrom": [[2.332, 4.205, 11.115], [7.756, 8.229, 9.556], [9.513, 2.599, 11.896], [5.884, 2.443, 5.346], [9.96, 1.81, 10.568], [0.564, 1.267, 5.261], [6.884, 2.029, 11.888], [8.22, 1.629, 8.146], [8.8, 5.941, 9.096], [3.473, 3.579, 10.172], [4.979, 0.571, 7.112], [3.121, 4.092, 7.529], [6.51, 8.466, 11.852], [0.384, 8.837, 9.746], [1.669, 6.248, 12.414], [8.508, 2.124, 5.107], [9.048, 9.235, 11.639], [9.2, 8.319, 5.724], [1.509, 8.017, 8.903], [8.0, 7.351, 5.118], [5.646, 0.902, 9.744], [5.835, 0.018, 8.365], [7.94, 8.186, 11.17], [1.862, 1.843, 8.624], [3.276, 1.653, 5.478], [4.362, 7.915, 8.865], [8.578, 1.778, 9.701], [3.493, 4.7, 8.983], [10.353, 4.967, 10.939], [1.368, 5.547, 11.012], [7.768, 4.332, 11.028], [1.515, 6.523, 9.651], [7.012, 6.582, 7.394], [8.865, 5.472, 10.639], [3.934, 6.487, 6.016], [2.97, 8.631, 9.287], [9.583, 1.3, 7.343], [5.411, 6.386, 5.322], [4.66, 1.943, 6.296], [0.157, 7.94, 5.074], [6.974, 6.236, 5.793], [0.24, 0.546, 11.168], [3.087, 2.057, 9.656], [8.015, 3.15, 12.202], [1.915, 0.639, 7.532], [9.534, 1.0, 5.74], [1.792, 3.168, 7.661], [2.84, 7.321, 5.157], [8.152, 7.243, 8.355], [7.395, 0.229, 7.958], [2.162, 9.77, 5.271], [4.149, 7.168, 7.458], [7.429, 4.682, 5.475], [3.195, 5.057, 6.241], [1.643, 8.293, 5.654], [6.146, 6.04, 18.019], [4.868, 7.084, 10.169], [9.048, 9.944, 5.472], [7.467, 2.858, 7.388], [8.49, 6.722, 11.604], [4.926, 3.324, 10.848], [5.083, 7.565, 11.738], [4.41, 3.12, 7.385], [1.981, 0.748, 5.886], [5.47, 1.731, 11.149], [0.557, 2.242, 9.487], [5.491, 8.998, 8.567], [4.429, 1.075, 12.146], [7.337, 3.072, 5.78], [9.196, 7.953, 7.326], [1.437, 8.235, 7.251], [0.115, 9.452, 11.26], [2.858, 1.5, 15.437], [9.658, 3.477, 16.939], [2.229, 0.517, 22.498], [0.477, 6.916, 22.922], [4.298, 8.475, 19.309], [2.233, 9.764, 20.914], [7.495, 8.486, 19.2], [5.73, 9.771, 20.91], [9.228, 0.518, 22.496], [5.73, 7.244, 21.111], [9.035, 9.97, 18.781], [5.729, 0.521, 22.494], [5.305, 3.499, 16.914], [7.75, 9.602, 14.858], [5.729, 1.994, 21.104], [9.513, 10.139, 15.573], [7.48, 8.358, 21.394], [7.48, 4.476, 22.867], [5.729, 5.77, 22.499], [0.481, 3.104, 21.396], [3.981, 4.475, 22.87], [0.079, 1.094, 14.748], [7.514, 7.342, 17.299], [0.695, 2.301, 16.202], [3.921, 3.032, 19.193], [3.842, 5.577, 18.832], [2.297, 3.694, 16.994], [0.526, 6.489, 15.663], [0.48, 4.474, 22.867], [9.23, 7.239, 21.101], [1.852, 1.09, 17.662], [7.483, 6.918, 22.921], [4.359, 0.375, 17.704], [7.48, 3.108, 21.393], [2.23, 7.236, 21.108], [9.636, 0.7, 17.254], [3.978, 8.356, 21.398], [9.388, 4.378, 18.7], [7.48, 9.726, 22.869], [0.478, 9.723, 22.864], [7.527, 3.643, 19.182], [2.23, 1.987, 21.106], [3.705, 9.493, 15.021], [7.23, 6.607, 15.483], [3.977, 6.916, 22.926], [5.632, 4.275, 18.748], [9.231, 1.99, 21.106], [9.107, 8.647, 17.118], [0.516, 3.268, 19.316], [2.152, 4.49, 18.839], [3.979, 3.107, 21.396], [4.268, 7.16, 17.71], [4.193, 6.404, 15.831], [2.598, 9.941, 16.585], [2.229, 5.767, 22.499], [5.729, 4.522, 20.912], [3.979, 1.667, 22.922], [3.981, 9.725, 22.871], [3.753, 2.229, 17.113], [7.478, 1.668, 22.919], [9.227, 9.767, 20.911], [0.219, 8.703, 19.168], [5.766, 9.85, 18.77], [9.23, 4.516, 20.91], [0.479, 1.665, 22.925], [8.994, 6.037, 17.636], [0.442, 7.543, 17.426], [0.762, 3.806, 14.796], [9.229, 5.77, 22.493], [7.896, 3.835, 13.623], [0.48, 8.353, 21.393], [2.232, 4.516, 20.915], [2.728, 0.216, 13.269], [5.914, 4.866, 11.679], [5.727, 5.261, 15.825], [0.823, 9.236, 15.953], [5.824, 8.408, 14.527], [2.461, 8.057, 17.439], [7.334, 0.535, 18.842], [2.389, 7.857, 12.153], [9.229, 4.994, 15.129], [5.788, 8.551, 17.099], [2.065, 0.628, 19.503], [2.284, 5.502, 14.651], [1.158, 9.09, 12.392], [4.028, 8.579, 12.392], [5.293, 6.29, 12.67], [0.774, 5.843, 18.58]]}, "structure_after_r2SCAN": {"cell_angstrom": [10.5, 10.5, 28.0], "elements": "O O O O Si O O Si O Si O Si O O O O O Si Si O O Si Si Si O Si O O O Si O O O Si Si O O O Si O Si O O Si O Si O O Si O O O O O Si O O O O O O Si O Si Si O O O Si O O Si O O Hf O O O O O Hf O Hf Hf O O O Hf Hf O Hf Hf O O Hf Hf O O O O O O O O O Hf O O Hf Hf O O O O O O O Hf O O O Hf Hf Hf O Hf Hf O O O Hf O O O Hf O O O Hf O Hf O Hf O La Li Li O La O O Li La O Li La O O O O", "tags": "1110101011001110101010100111111101010000011100000000000110011100111100011122121222121121222221111111221212212122121121211121112222122112211121221111111111111111", "positions_angstrom": [[2.229, 4.084, 10.981], [7.622, 8.268, 9.448], [9.567, 2.639, 11.874], [5.884, 2.443, 5.346], [9.964, 1.785, 10.565], [0.564, 1.267, 5.261], [6.922, 2.138, 11.911], [8.22, 1.629, 8.146], [8.82, 5.994, 9.153], [3.462, 3.542, 10.125], [4.979, 0.571, 7.112], [3.121, 4.092, 7.529], [6.273, 8.48, 11.74], [0.348, 8.686, 9.909], [1.86, 6.073, 12.397], [8.508, 2.124, 5.107], [8.789, 9.373, 11.498], [9.2, 8.319, 5.724], [1.461, 7.966, 8.933], [8.0, 7.351, 5.118], [5.755, 0.998, 9.689], [5.835, 0.018, 8.365], [7.723, 8.29, 11.047], [1.862, 1.843, 8.624], [3.276, 1.653, 5.478], [4.307, 7.903, 8.868], [8.58, 1.812, 9.695], [3.517, 4.699, 8.97], [10.316, 5.142, 11.138], [1.407, 5.512, 10.992], [7.784, 4.41, 11.095], [1.488, 6.43, 9.583], [7.012, 6.582, 7.394], [8.843, 5.585, 10.717], [3.934, 6.487, 6.016], [2.912, 8.597, 9.283], [9.583, 1.3, 7.343], [5.411, 6.386, 5.322], [4.66, 1.943, 6.296], [0.157, 7.94, 5.074], [6.974, 6.236, 5.793], [0.184, 0.469, 11.12], [3.128, 2.022, 9.601], [8.081, 3.217, 12.259], [1.915, 0.639, 7.532], [9.534, 1.0, 5.74], [1.792, 3.168, 7.661], [2.84, 7.321, 5.157], [8.152, 7.243, 8.355], [7.395, 0.229, 7.958], [2.162, 9.77, 5.271], [4.149, 7.168, 7.458], [7.429, 4.682, 5.475], [3.195, 5.057, 6.241], [1.643, 8.293, 5.654], [7.373, 5.648, 17.692], [4.854, 6.987, 10.092], [9.048, 9.944, 5.472], [7.467, 2.858, 7.388], [8.299, 6.863, 11.576], [4.942, 3.374, 10.777], [4.878, 7.477, 11.683], [4.41, 3.12, 7.385], [1.981, 0.748, 5.886], [5.561, 1.813, 11.087], [0.571, 2.221, 9.5], [5.389, 9.047, 8.643], [4.508, 1.119, 12.009], [7.337, 3.072, 5.78], [9.196, 7.953, 7.326], [1.437, 8.235, 7.251], [-0.086, 9.416, 11.355], [3.863, 1.067, 15.156], [10.767, 3.08, 16.524], [3.412, 0.107, 22.069], [1.66, 6.505, 22.494], [5.463, 8.086, 18.873], [3.416, 9.354, 20.485], [8.715, 8.096, 18.766], [6.913, 9.361, 20.482], [10.411, 0.108, 22.067], [6.913, 6.834, 20.682], [10.248, 9.58, 18.315], [6.912, 0.111, 22.066], [6.458, 3.053, 16.514], [8.781, 9.325, 14.587], [6.912, 1.584, 20.676], [10.665, 9.692, 15.023], [8.664, 7.948, 20.965], [8.663, 4.065, 22.438], [6.912, 5.36, 22.07], [1.664, 2.693, 20.967], [5.164, 4.064, 22.442], [1.148, 0.817, 14.331], [8.734, 6.922, 16.915], [1.817, 1.854, 15.931], [5.088, 2.609, 18.783], [5.032, 5.137, 18.425], [3.432, 3.27, 16.612], [1.716, 6.089, 15.289], [1.663, 4.063, 22.439], [10.413, 6.829, 20.673], [3.038, 0.648, 17.385], [8.666, 6.508, 22.492], [5.589, -0.021, 17.29], [8.663, 2.697, 20.965], [3.413, 6.826, 20.679], [10.876, 0.275, 16.758], [5.161, 7.946, 20.969], [10.556, 3.969, 18.287], [8.663, 9.315, 22.44], [1.661, 9.313, 22.436], [8.705, 3.23, 18.771], [3.413, 1.576, 20.678], [4.896, 9.135, 14.71], [8.484, 6.3, 15.078], [5.16, 6.506, 22.497], [6.822, 3.861, 18.315], [10.414, 1.579, 20.678], [10.339, 8.245, 16.641], [1.68, 2.851, 18.879], [3.319, 4.091, 18.431], [5.162, 2.697, 20.967], [5.488, 6.704, 17.317], [5.445, 5.944, 15.453], [3.817, 9.494, 16.297], [3.412, 5.357, 22.071], [6.912, 4.112, 20.484], [5.162, 1.256, 22.493], [5.164, 9.314, 22.442], [4.915, 1.823, 16.764], [8.662, 1.258, 22.491], [10.41, 9.357, 20.482], [1.415, 8.316, 18.736], [6.975, 9.446, 18.36], [10.414, 4.106, 20.481], [1.662, 1.254, 22.497], [10.207, 5.625, 17.207], [1.629, 7.102, 17.042], [1.923, 3.409, 14.448], [10.412, 5.359, 22.065], [8.155, 3.83, 13.716], [1.664, 7.942, 20.964], [3.415, 4.105, 20.486], [3.162, -0.071, 13.244], [5.896, 5.004, 11.18], [7.063, 4.688, 15.064], [2.095, 8.938, 15.419], [6.926, 8.04, 14.315], [3.638, 7.555, 17.01], [8.55, 0.128, 18.399], [1.972, 7.774, 12.643], [10.447, 4.587, 14.703], [6.983, 8.123, 16.728], [3.258, 0.243, 19.164], [3.494, 5.125, 14.25], [0.688, 9.02, 12.686], [3.644, 8.379, 12.085], [5.196, 6.164, 12.538], [1.936, 5.442, 18.211]]}, "run_times": ["melt and quench of 2 cells with the learned potential PET-MAD, 64 runs (160 atoms): 3,018 to 5,734 s each on 4 vCPUs (AMD EPYC, Intel Xeon).", "r²SCAN relaxation, 128 runs (160 atoms): 147 to 932 s each on 16 vCPUs (AMD EPYC, Intel Xeon).", "HSE06 single point, 4 runs (160 atoms): 391 to 880 s each on 16 vCPUs (AMD EPYC, Intel Xeon)."]}